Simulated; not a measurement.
{"formula": "ZrNi4Sn", "space_group": "F-43m", "property": "magnetic ground state among collinear orders", "method": {"name": "r²SCAN", "program": "dft", "known_error": "On metals of V to Ni other than oxides and halides in our tests, it told rightly whether a magnet has a net moment or is an antiferromagnet in 82 of 96, made strong magnets' net moments 14% too large on average, and gave moments to 13 of 22 that have no magnetic order."}, "notes": ["The moments are spins alone, and a site's is that within a sphere whose radius is about 0.4 of its atom's shortest bond.", "The values with spin–orbit coupling rest on a further run, with no atom moved and the spins started along c. All the others leave it out.", "The polarisation is averaged over about 0.1 eV.", "Moments that are too large can reverse the polarisation's sign, as they do in iron.", "In our tests r²SCAN made most magnetic metals' net moments too large, a few by over half. A weak moment can be several times too large, and even a large one may not be real."], "caution": "Some of these results are doubtful; see the notes after them.", "structure": {"cell": {"a": 6.87}, "sites": [["Zr", "4a", 0, 0, 0], ["Ni", "16e", 0.6252, 0.6252, 0.6252], ["Sn", "4c", 0.25, 0.25, 0.25]], "relaxed_in": "r²SCAN", "starting_structure": "a calculated one from the Materials Project"}, "values": {"magnetic_order": "ferromagnetic", "kind_of_order_is_decided_in_this_method": false, "net_moment_μB_per_formula_unit": 0.64, "magnetisation_T": 0.092, "site_moments_μB": {"Zr": -0.05, "Ni": 0.21}, "spin_polarisation_at_fermi_level_percent": 24, "with_spin_orbit": {"sizes_of_spin_moments_μB": {"Ni": 0.19}, "net_spin_moment_μB_per_formula_unit": 0.58}, "without_it_on_the_same_k_points": {"sizes_of_spin_moments_μB": {"Ni": 0.19}, "net_spin_moment_μB_per_formula_unit": 0.59}, "list_of_orders": [{"order": "parallel spins", "energy_meV_per_magnetic_atom": 0}, {"order": "spins opposed in half of the Ni–Ni pairs at 4.21 Å (0.2 μB on only 3/4 of the Ni)", "energy_meV_per_magnetic_atom": 3.5}, {"order": "no moments", "energy_meV_per_magnetic_atom": 5.2}]}, "ground_state": {"method": "r²SCAN", "program": "dft", "energy_above_hull_meV_per_atom": 29}, "notes_on_the_results": {"notes": ["By their coarse meshes of k-points, the list's energies can be several meV off.", "The magnetic order is undecided, since the lowest states are too close to rank with confidence. One of them has opposed spins and no net moment, and the values are for another. DFT often gives a metal weak moments that the real one lacks, so this one's may not be real.", "This is the lowest state found from eight collinear starts. The list's distances and energies, per Ni, are from rougher runs with fewer k-points, on the structure relaxed from parallel spins. With the full k-points, and relaxed only where that promised a gain, the best other state lies 3.0 meV per Ni higher."]}}